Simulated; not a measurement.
{"formula": "PaOBrCl", "space_group": "R3m", "property": "magnetic ordering temperature, exchange couplings and magnons", "method": {"name": "r²SCAN linear response, with a classical Monte Carlo", "program": "The DFT code and UppASD 6.0.2", "known_error": "Our tests had too few crystals with such spins to give its error, but a weak ferromagnet's temperature can be over ten times too high."}, "notes": ["These values belong to the calculated collinear order, which may well not be the real one, and another order would have others.", "The spins are turned slightly, with all the electrons free to relax, and the energy is mapped on E = −Σ J e·e over pairs of unit vectors, so a positive J favours parallel spins.", "The response is on a k-mesh of 432 points, with 52 empty bands and a smearing of 0.05 eV.", "The Curie–Weiss temperature is much rougher than an ordering temperature, and can have the wrong sign where couplings compete.", "The remaining notes are on the crystal's structure and ground state.", "Few compounds of Pa have been made, so a missing competing phase is likelier than usual.", "A partly filled 5f shell has several states in r²SCAN, and a calculation can end in one that is up to 0.1 eV per atom above the lowest, with another gap and another ranking of the magnetic orders.", "r²SCAN+rVV10 can give a metal moments that are too large, or that the real one lacks, and can choose the wrong order."], "caution": "Some of these results are doubtful; see the notes after them.", "structure": {"cell": {"a": 3.822, "c": 21.414}, "sites": [["Pa", "3a", 0, 0, 0], ["O", "3a", 0, 0, 0.3335], ["Br", "3a", 0, 0, 0.5664], ["Cl", "3a", 0, 0, 0.7586]], "relaxed_in": "r²SCAN+rVV10", "starting_structure": "a calculated one from the Alexandria database"}, "values": {"curie_temperature_K": null}, "ground_state": {"method": "r²SCAN+rVV10", "program": "dft", "energy_above_hull_meV_per_atom": 14, "magnetic_order": "ferromagnetic", "kind_of_order_is_decided_in_this_method": false}, "notes_on_the_results": {"notes": ["Because of the f moments of Pa, none of the figures below is given as a value.", "An oxide or a halide without a gap is often a false metal, whose couplings can be far from the real crystal's.", "In this calculation it has a gap of only 0.05 eV. That is judged on a k-mesh, between whose points so narrow a gap may close. Its spins are Pa 1.00 μB, with what they induce around them. Spin–orbit coupling is left out, and the functional describes the f moments of Pa badly, so what follows may be far from the truth.", "The chief couplings in meV, each with the first atom's number of such neighbours: Pa–Pa +33.3 (6 at 3.82 Å), −4.7 (6 at 6.62 Å), +0.03 (6 at 7.47 Å), −1.9 (6 at 7.64 Å).", "All of one atom's couplings add up to: Pa +164 meV. The model fades them out between 7 and 14 Å, and each sum is of the faded ones, though the chief couplings are given whole.", "In the model this order is stable against every small turn, so no spiral, canting or other order lies lower.", "In a classical Monte Carlo (UppASD) it orders at 225 K, against 635 K in mean field. In one direction its order has next to no stiffness, since its layers or chains are hardly coupled or since couplings cancel, and a lone layer or chain of such spins never quite orders. So the Monte Carlo's figure is only an estimate: the temperature at which the order spreads across the finite sample that was simulated, or across one of its layers. Whether and where the real crystal orders would depend on its anisotropy and on quantum fluctuations, which are left out. The Curie–Weiss temperature is +635 K for these classical spins, and would be (S + 1)/S times that for quantum spins S with the same magnons.", "Magnons, by UppASD's linear spin-wave theory without anisotropy: their band is 579 meV wide, and the stiffness D of ħω = Dq² is 208 meV Å², the geometric mean of three principal values that run from 19 to 700. That is an exchange stiffness A of 0.92 pJ/m.", "The remaining notes are on the crystal's structure and ground state.", "The ground state's moments on protactinium are the spins alone, without the orbital moments that spin–orbit coupling brings. The real moments on protactinium, and their order, may be quite different, or they may vanish.", "The magnetic order is undecided, since the lowest states are too close to rank with confidence.", "r²SCAN puts the filled 5f levels of protactinium too high and the empty ones too low, which can close a gap, and then makes its magnetic order unreliable. Such salts are usually insulators, so the real crystal may well have a gap.", "Spin–orbit coupling takes the ground state's density of states at the Fermi level from 0.07 to 0.15 per eV per atom."]}, "run_times": {"this_property": ["r²SCAN single point (4 atoms, 196 k-points, spin-polarised, light settings): 10 s on 4 vCPUs (Intel Xeon).", "r²SCAN single point with exchange couplings (4 atoms, 432 k-points, spin-polarised): 2.8 min on 16 vCPUs (Intel Xeon).", "UppASD, classical Heisenberg Monte Carlo temperature scan with the model's ground state and spin waves (1 spin and 63 couplings per cell, supercells of some thousands of spins): 36 s on 16 vCPUs (Intel Xeon).", "Together these used 54 vCPU-minutes."]}}